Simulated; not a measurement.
{"formula": "BaRh2Zn2", "space_group": "I4/mmm", "property": "Bader charges", "method": {"name": "r²SCAN, with Bader's analysis of the density", "program": "our DFT code", "known_error": "In our tests on over 100 crystals, our DFT code's and VASP's mean charges of an element differed by 0.01 e in the median, and by about 0.3 e at most, in perchlorates, where our DFT code's match a calculation with all the electrons."}, "notes": ["A Bader charge is not an oxidation state: in a salt it's usually smaller, and in an alloy it also counts how the atoms share the space.", "Our own script averages the atoms' charges, and gives any maximum of the density on a bond between two like atoms of a non-metal or metalloid to those atoms.", "Electrons between the atoms, as in an electride, count as an atom's unless the density has a maximum there."], "structure": {"cell": {"a": 4.53, "c": 9.906}, "sites": [["Ba", "2a", 0, 0, 0], ["Rh", "4d", 0, 0.5, 0.25], ["Zn", "4e", 0, 0, 0.3545]], "relaxed_in": "r²SCAN", "starting_structure": "a calculated one from the Alexandria database"}, "values": {"mean_charges_e": {"Ba": 1.25, "Rh": -0.7, "Zn": 0.07}, "mean_basin_volumes_Å3": {"Ba": 24.7, "Rh": 21.9, "Zn": 16.5}}, "ground_state": {"method": "r²SCAN", "program": "our DFT code", "energy_above_hull_meV_per_atom": 99, "magnetic_order": "none"}, "run_times": {"this_property": ["Our DFT code, r²SCAN single point with Bader charges (5 atoms, 864 k-points): 14 s on 4 vCPUs (Intel Xeon)."]}}